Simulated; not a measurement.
{"formula": "NaV2O4", "space_group": "P-1", "property": "sound speeds, the Debye temperature, and rough estimates of the thermal conductivity", "method": {"name": "Christoffel's equation for sound, starting from the crystal as relaxed in BLYP", "program": "dft", "in_general": "The elastic constants, from strained cells in the ground state's own method, give the speeds and the Debye temperature. Cahill's model gives the conductivity of a glass, and Slack's formula a rough one for the crystal, with no scattering calculated and the anharmonicity guessed from Poisson's ratio. In our test on 51 measured crystals, with r²SCAN's elastic constants, Slack's was typically off by a factor of 2.6, either way. The ground state's own program gives the stresses. Our own scripts fit the elastic constants to them, and apply the published formulas.", "caveats": ["The ground state's runs didn't search the filling of the open d or f shell, so a state of lower energy, perhaps with a gap, may have been missed."]}, "values": {"longitudinal_sound_speed_of_a_polycrystal_in_km/s": null, "shear_sound_speed_of_a_polycrystal_in_km/s": null, "Debye_mean_of_the_sound_speeds_in_km/s": null, "highest_sound_speed_in_any_direction_in_km/s": null, "lowest_sound_speed_in_any_direction_in_km/s": null, "acoustic_impedance_of_a_polycrystal_in_MRayl": null, "Debye_temperature_from_the_elastic_constants_in_K": null, "least_lattice_thermal_conductivity_at_300_K_by_Cahill's_model_in_W/(m_K)": null, "lattice_thermal_conductivity_at_300_K_by_Slack's_formula_in_W/(m_K)": null}, "structure": {"cell": {"a": 5.085, "b": 5.862, "c": 6.083, "alpha": 104.47, "beta": 98.88, "gamma": 90.07}, "sites": [["Na", "2i", 0.198, 0.2428, 0.4938], ["V", "2i", 0.2421, 0.3842, 0.0108], ["V", "2i", 0.2466, 0.8677, 0.9977], ["O", "2i", 0.0484, 0.5709, 0.8037], ["O", "2i", 0.0498, 0.0799, 0.8179], ["O", "2i", 0.4384, 0.1707, 0.173], ["O", "2i", 0.4562, 0.6702, 0.1764]], "relaxed_in": "BLYP", "starting_structure": "a measured one from the Crystallography Open Database"}, "notes_on_the_results": {"notes": ["Sound, from the elastic constants by the DFT code's BLYP: not settled. A strained cell lies 1.7 meV per atom higher than it would if its stress were linear in the strain, so the stresses give no reliable elastic constants. That can happen where a strain lets an open shell's orbitals or spins settle into another state, or where the crystal is near an instability."]}, "run_times": {"this_calculation": ["BLYP relaxation in a fixed cell for the elastic constants, 13 runs (28 atoms, 336 k-points, spin-polarised): from 7.4 min (8 steps) to 56 min (17 steps) on 16 vCPUs, summing to 4.1 h.", "BLYP single point for the elastic constants (28 atoms, 336 k-points, spin-polarised): 1.8 min on 16 vCPUs (AMD EPYC).", "Together these used 65 vCPU-hours."]}}